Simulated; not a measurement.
{"material": "amorphous Sn₃₉Ga₃₇In₂₄ oxide", "family": "amorphous oxide semiconductors", "design": {"base": "In", "second": "Sn", "second_percent": 39, "third": "Ga", "third_percent": 37, "fourth": null, "fourth_percent": 0}, "nominal_atomic_percent": {"Ga": 13.73, "In": 8.91, "O": 62.89, "Sn": 14.47}, "method": "One cell of this glass, which learned potentials quenched from the melt and DFT then relaxed. One cell's values scatter about the glass's. Springs kept the hot anions from pairing. So fast a quench leaves more disorder than a real glass has, and the composition may really crystallise or unmix. VASP then calculated the cells in r²SCAN+rVV10 at one k-point, without spin. A learned potential proposes how the ions follow a strain or a field, and directions in which it slides are pinned. That can leave one cell's modulus a fifth too high. The moduli are Voigt's averages, an upper bound. Neighbours are counted within 1.32 times the cation's usual distance to its three nearest anions, and their means are over the cations. The mean bond length averages each kind of bond's median. The formation energy is from the elements' crystals and molecules, with no correction. The electrons' responses are plain r²SCAN's. The spectrum is of independent electrons on a finer mesh, with the empty bands raised by HSE06's shift. Tauc's line is fitted where α is 30,000 to 200,000 per cm, and no gap is given where it ends well below the cells' lowest transitions. The index is at 633 nm, from ε∞ in a finite field, with that spectrum's dispersion.", "check_against_measurements": {"summary": "Against measurements on dense films and bulk glasses of oxides and oxynitrides, this method's mean error, and its root-mean-square error in a change, were: density 1% low and 5% (45 cases); Young's modulus 18% low and 21% (29 cases); index 1% high and 3% (34 cases); dielectric constant κ 3% low and 37% (76 cases); Tauc gap 13% low and 23% (31 cases, and 1 with no value). Over amorphous materials of all sorts, they were 1% high and 2% for 50 bond lengths, and 1% high and 13% for 53 coordination numbers. No formation energy or thermal conductivity was compared.", "properties": {"density": {"bar": "met", "least_change_taken_as_resolved": "12%"}, "Young's modulus": {"bar": "missed, with an error in a change of 21% (23% among films), against a bar of 11% and 64% for predicting no change", "least_change_taken_as_resolved": "26%"}, "refractive index": {"bar": "missed, with an error in a change of 4.1% among films, against a bar of 3.5% and 19% for predicting no change", "least_change_taken_as_resolved": "7%"}, "dielectric constant κ": {"bar": "missed, with an error in a change of 37% (45% among films), against a bar of 15% and 90% for predicting no change", "least_change_taken_as_resolved": "57%"}, "mean bond length": {"bar": "missed, with an error in a change of 2.7% among films, against a bar of 2% and 22% for predicting no change", "least_change_taken_as_resolved": "4%"}, "mean coordination number": {"bar": "missed, with an error in a change of 13% (15% among films), against a bar of 10% and 69% for predicting no change", "least_change_taken_as_resolved": "17%"}}}, "atoms_in_the_cell": {"Ga": 14, "In": 8, "O": 63, "Sn": 15}, "density_g_per_cm3": 6.309, "youngs_modulus_gpa": 134.716, "mean_coordination": 5.432, "mean_bond_length_angstrom": 2.037, "formation_energy_ev_per_atom": -1.844, "bulk_modulus_gpa": 125.497, "shear_modulus_gpa": 50.987, "failures": [], "structure_from_the_learned_potential": {"cubic_cell_side_angstrom": 10.729, "positions_angstrom": {"Ga": [[6.435, 5.021, 6.62], [10.0, 9.817, 5.455], [5.547, 4.752, 3.351], [7.558, 9.653, 7.714], [2.141, 8.5, 9.824], [2.889, 1.6, 7.173], [9.095, 7.031, 6.333], [2.209, 9.141, 3.906], [6.562, 4.978, 10.425], [1.963, 4.338, 6.103], [2.76, 6.409, 4.512], [9.677, 4.76, 7.778], [1.361, 3.068, 9.264], [1.168, 7.089, 1.444]], "In": [[8.633, 0.911, 0.23], [9.768, 4.532, 0.318], [4.805, 10.658, 9.884], [4.553, 10.14, 5.981], [6.242, 10.129, 2.788], [2.701, 4.085, 1.706], [2.039, 8.315, 6.885], [5.688, 2.155, 1.586]], "O": [[0.853, 5.199, 1.639], [3.567, 8.236, 5.209], [2.815, 10.457, 6.995], [0.97, 1.457, 10.177], [7.493, 7.897, 8.619], [10.297, 3.219, 3.912], [5.619, 9.568, 7.854], [9.493, 10.528, 3.895], [3.307, 7.87, 8.474], [2.079, 2.427, 5.428], [6.82, 3.717, 2.378], [0.882, 8.97, 5.256], [2.766, 7.303, 0.47], [6.202, 9.385, 4.908], [9.836, 6.587, 4.757], [1.87, 4.765, 4.083], [7.921, 8.852, 2.062], [2.21, 1.937, 2.208], [5.656, 1.238, 3.78], [10.149, 0.561, 6.537], [2.914, 3.725, 7.609], [4.239, 3.257, 2.989], [9.343, 1.673, 9.178], [10.184, 7.454, 2.331], [6.888, 6.369, 3.651], [8.696, 8.838, 6.34], [3.985, 1.626, 8.816], [7.62, 1.055, 2.042], [5.999, 3.506, 7.732], [9.05, 9.84, 9.002], [8.283, 2.051, 4.741], [1.092, 1.945, 7.78], [6.519, 6.368, 0.881], [6.219, 3.971, 5.109], [7.998, 4.088, 9.716], [9.564, 2.653, 1.166], [0.05, 4.361, 9.248], [5.708, 6.769, 6.625], [2.748, 10.105, 10.547], [7.17, 0.866, 7.059], [5.22, 8.518, 10.355], [4.982, 0.289, 1.248], [9.044, 5.008, 2.422], [2.699, 3.798, 10.324], [5.249, 5.651, 9.224], [0.839, 9.248, 8.449], [8.761, 3.171, 7.154], [4.473, 1.612, 5.959], [2.094, 6.226, 6.219], [5.044, 8.333, 2.723], [0.129, 4.231, 6.345], [8.14, 5.59, 6.937], [10.256, 10.479, 0.752], [4.479, 5.804, 4.492], [1.232, 9.781, 2.437], [4.3, 5.46, 1.889], [3.376, 10.544, 4.071], [6.759, 1.069, 9.903], [2.08, 7.414, 3.131], [0.481, 7.887, 10.56], [8.94, 6.488, 0.092], [5.455, 3.492, 10.704], [10.171, 6.732, 7.877]], "Sn": [[8.12, 6.812, 2.05], [5.388, 7.595, 8.527], [8.549, 2.782, 2.872], [10.676, 5.221, 3.652], [9.491, 7.851, 9.413], [4.65, 7.26, 1.109], [1.573, 0.452, 1.029], [5.514, 7.525, 4.628], [6.425, 2.0, 5.496], [10.081, 2.428, 5.807], [7.544, 2.343, 8.527], [4.325, 3.647, 9.049], [3.387, 1.765, 4.014], [0.028, 0.365, 8.555], [9.896, 9.419, 2.377]]}}, "structure_relaxed_by_dft": {"cubic_cell_side_angstrom": 10.722, "positions_angstrom": {"Ga": [[6.423, 5.019, 6.62], [9.989, 9.817, 5.438], [5.555, 4.744, 3.351], [7.55, 9.661, 7.7], [2.134, 8.493, 9.814], [2.885, 1.599, 7.171], [9.094, 7.03, 6.323], [2.217, 9.133, 3.896], [6.561, 4.982, 10.429], [1.962, 4.334, 6.098], [2.766, 6.408, 4.51], [9.669, 4.764, 7.773], [1.362, 3.078, 9.254], [1.163, 7.078, 1.437]], "In": [[8.611, 0.889, 0.221], [9.763, 4.512, 0.322], [4.796, 10.658, 9.881], [4.548, 10.135, 5.984], [6.238, 10.122, 2.786], [2.706, 4.094, 1.715], [2.025, 8.306, 6.881], [5.676, 2.152, 1.585]], "O": [[0.848, 5.184, 1.638], [3.564, 8.232, 5.207], [2.805, 10.447, 7.001], [0.985, 1.453, 10.162], [7.482, 7.891, 8.621], [10.31, 3.19, 3.898], [5.61, 9.569, 7.847], [9.495, 10.552, 3.874], [3.307, 7.869, 8.461], [2.059, 2.415, 5.421], [6.827, 3.711, 2.368], [0.879, 8.964, 5.244], [2.767, 7.28, 0.458], [6.207, 9.385, 4.906], [9.838, 6.572, 4.748], [1.885, 4.752, 4.076], [7.916, 8.848, 2.053], [2.21, 1.935, 2.208], [5.655, 1.232, 3.776], [10.137, 0.558, 6.534], [2.92, 3.725, 7.602], [4.241, 3.258, 2.998], [9.336, 1.674, 9.175], [10.174, 7.452, 2.339], [6.9, 6.37, 3.66], [8.674, 8.837, 6.317], [3.976, 1.631, 8.822], [7.611, 1.043, 2.04], [5.992, 3.509, 7.739], [9.038, 9.838, 8.998], [8.281, 2.054, 4.739], [1.075, 1.959, 7.762], [6.518, 6.377, 0.89], [6.216, 3.962, 5.106], [7.998, 4.085, 9.713], [9.564, 2.626, 1.161], [0.053, 4.372, 9.243], [5.701, 6.771, 6.625], [2.752, 10.094, 10.548], [7.165, 0.862, 7.055], [5.218, 8.521, 10.35], [4.962, 0.284, 1.252], [9.036, 4.99, 2.431], [2.701, 3.802, 10.329], [5.235, 5.653, 9.226], [0.839, 9.248, 8.438], [8.757, 3.167, 7.144], [4.468, 1.618, 5.957], [2.091, 6.224, 6.223], [5.035, 8.331, 2.731], [0.121, 4.243, 6.327], [8.13, 5.593, 6.936], [10.247, 10.468, 0.739], [4.487, 5.799, 4.498], [1.229, 9.777, 2.431], [4.308, 5.458, 1.891], [3.382, 10.542, 4.07], [6.743, 1.064, 9.89], [2.095, 7.404, 3.112], [0.464, 7.889, 10.557], [8.933, 6.474, 0.101], [5.454, 3.488, 10.702], [10.168, 6.743, 7.879]], "Sn": [[8.126, 6.804, 2.058], [5.383, 7.596, 8.523], [8.549, 2.763, 2.865], [10.675, 5.197, 3.651], [9.463, 7.842, 9.419], [4.646, 7.261, 1.111], [1.571, 0.454, 1.027], [5.521, 7.523, 4.629], [6.424, 1.993, 5.489], [10.085, 2.426, 5.804], [7.542, 2.344, 8.524], [4.321, 3.651, 9.053], [3.379, 1.77, 4.013], [0.032, 0.371, 8.548], [9.888, 9.416, 2.369]]}}, "run_times": ["melt and quench on the learned potential PET-MAD-S 1.6, 6 runs (97 to 100 atoms): 4,520 to 6,127 s each on 4 vCPUs (Intel Xeon).", "r²SCAN+rVV10 relaxation in VASP, 6 runs (97 to 100 atoms): 600 to 4,318 s each on 16 vCPUs (AMD EPYC, Intel Xeon).", "r²SCAN response to a field in VASP, 4 runs (97 atoms): 1,835 to 4,239 s each on 16 vCPUs (AMD EPYC, Intel Xeon).", "r²SCAN+rVV10 force constants in VASP, 4 runs (97 atoms): 847 to 2,373 s each on 16 vCPUs (AMD EPYC).", "r²SCAN+rVV10 elastic constants in VASP, 6 runs (97 to 100 atoms): 2,301 to 3,858 s each on 16 vCPUs (AMD EPYC, Intel Xeon).", "HSE06 levels in VASP, 4 runs (97 atoms): 280 to 377 s each on 16 vCPUs (AMD EPYC, Intel Xeon).", "r²SCAN optical spectrum in VASP, 4 runs (97 atoms): 1,315 to 1,947 s each on 16 vCPUs (AMD EPYC, Intel Xeon)."]}